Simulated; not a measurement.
{"formula": "Tl2Ba2S3", "space_group": "C2/m", "property": "band gap", "method": {"name": "HSE06, without phonons or spin–orbit coupling, but for the values that name the coupling", "program": "dft", "known_error": "In our tests on 150 semiconductors to which it gave 1 to 4 eV, HSE06 missed the measured gap by 0.3 eV on average, and was up to about 1 eV too narrow in ionic ones."}, "notes": ["The change that spin–orbit coupling makes to the gap is from HSE06 made self-consistent with it.", "In our tests on 16 gaps under 4 eV, HSE06 with the coupling was 0.2 eV narrower than measured on average, and it can be 1 eV narrower in an ionic crystal.", "Coordinates of k are in the reciprocal axes of the conventional cell."], "values": {"band_gap_eV": 1.9, "gap_type": "indirect", "valence_top_at": "Γ", "conduction_bottom_at": "zone-boundary point k = (1, 0, 0)", "least_direct_gap_eV": 2.13, "least_direct_gap_at": "Γ", "band_gap_with_spin_orbit_eV": 1.79, "least_direct_gap_with_spin_orbit_eV": 1.97}, "structure": {"cell": {"a": 15.033, "b": 4.463, "c": 6.356, "beta": 94.03}, "sites": [["Tl", "4i", 0.0997, 0, 0.6339], ["Ba", "4i", 0.3579, 0, 0.8096], ["S", "2a", 0, 0, 0], ["S", "4i", 0.2878, 0, 0.2547]], "relaxed_in": "r²SCAN+rVV10", "starting_structure": "a calculated one from the Alexandria database"}, "ground_state": {"method": "r²SCAN+rVV10", "program": "dft", "energy_above_hull_meV_per_atom": 75, "band_gap_eV": 1.58, "band_gap_with_spin_orbit_eV": 1.49, "magnetic_order": "none"}, "run_times": {"this_property": ["HSE06 single point with band energies, 2 runs (7 atoms): 8 s (25 k-points, bands at 1 k-point) and 23 s (50 k-points, bands at 8 k-points) on 16 vCPUs (Intel Xeon).", "HSE06+SOC single point with band energies (7 atoms, 25 k-points, bands at 1 k-point): 1.8 min on 16 vCPUs (Intel Xeon).", "Together these used 37 vCPU-minutes."]}}